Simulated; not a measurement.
{"formula": "Hf3Pt5", "space_group": "P4/mmm", "property": "orbital make-up of the electronic states", "method": {"name": "r²SCAN, with Löwdin's projections of the states", "program": "our DFT code", "known_error": "In our tests on 61 crystals, our DFT code and VASP agreed within 0.05 eV on a centre and 1 point on a share nine times in ten, but another choice of orbitals often changes a share by 10 to 60% of itself, and typically moves a centre by 0.1 eV, or by 0.3 for an early metal's d and 0.7 for a metal's p."}, "notes": ["Our DFT code projects the states on free atoms' orbitals, made orthogonal by Löwdin's method, and our own script averages over energy, so counts and shares are approximate.", "A shell's centre is the mean energy of the middle 80% of its filled states, over all its element's atoms, and its marks are the means around their 10% and 90% points. Its count includes its share of the bonds, so a formally empty shell has one too.", "Energies are from the Fermi level, and states are counted down to −12 eV, or −17 for Hf 5d. A shell may have gaps between its marks, so its centre is a mean and needn't be a level. Weight in a distant band can pull a mark far out, and the centre too.", "Densities of states are of both spins, and are converged to about 5%, except beside narrow peaks and in dips. Those at the Fermi level are averaged over about 0.1 eV, so beside a steep edge they take in its tail.", "The rest of the states lies in shells that aren't named, such as most elements' outer s, or in no orbital, as between the atoms. Most metals' empty p shells aren't projected on, so their neighbours' counts and shares take in part of that weight.", "These states are calculated without spin–orbit coupling, which would split Hf 5d and Pt 5d."], "values": {"filled_shells": {"Hf 5d": {"electrons_per_atom": 2.9, "centre_eV": -3.21, "lower_mark_eV": -5.8, "upper_mark_eV": -0.5}, "Pt 5d": {"electrons_per_atom": 8.9, "centre_eV": -3.5, "lower_mark_eV": -5.4, "upper_mark_eV": -1.5}}, "states_at_the_fermi_level_per_eV_per_atom": 0.38, "mean_states_per_eV_per_atom_in_ranges_from_the_fermi_level": {"−1.5 to 0 eV": 0.62, "−0.3 to 0 eV": 0.44, "0 to 0.3 eV": 0.37, "0 to 1.5 eV": 0.42}, "shares_at_the_fermi_level_percent": {"Hf 5d": 45, "Pt 5d": 26, "the rest": 29}, "states_at_the_fermi_level_per_eV_per_atom_of_its_element": {"Hf 5d": 0.45, "Pt 5d": 0.15}}, "structure": {"cell": {"a": 3.465, "c": 11.618}, "sites": [["Hf", "1a", 0, 0, 0], ["Hf", "2h", 0.5, 0.5, 0.3598], ["Pt", "1b", 0, 0, 0.5], ["Pt", "2g", 0, 0, 0.2563], ["Pt", "2h", 0.5, 0.5, 0.1199]], "relaxed_in": "r²SCAN", "starting_structure": "a calculated one from the Alexandria database"}, "ground_state": {"method": "r²SCAN", "program": "our DFT code", "energy_above_hull_meV_per_atom": 19, "magnetic_order": "none"}, "notes_on_the_results": {"notes": ["Within 1.5 eV of the Fermi level the density of states, per eV and atom and averaged over about 0.1 eV, is highest (1.16) at −1.20 eV. Within 1.5 eV of the Fermi level it is lowest (0.31) at +1.05 eV."]}, "run_times": {"this_property": ["Our DFT code, r²SCAN single point with density of states (8 atoms, 300 k-points, 2,166-point k-mesh for the density of states): 16 s on 16 vCPUs (AMD EPYC)."]}}